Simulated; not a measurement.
{"formula": "Ti3As", "space_group": "P4_2/n", "property": "orbital make-up of the electronic states", "method": {"name": "r²SCAN, with Löwdin's projections of the states", "program": "our DFT code", "known_error": "In our tests on 61 crystals, our DFT code and VASP agreed within 0.05 eV on a centre and 1 point on a share nine times in ten, but another choice of orbitals often changes a share by 10 to 60% of itself, and typically moves a centre by 0.1 eV, or by 0.3 for an early metal's d and 0.7 for a metal's p."}, "notes": ["Our DFT code projects the states on free atoms' orbitals, made orthogonal by Löwdin's method, and our own script averages over energy, so counts and shares are approximate.", "A shell's centre is the mean energy of the middle 80% of its filled states, over all its element's atoms, and its marks are the means around their 10% and 90% points. Its count includes its share of the bonds, so a formally empty shell has one too.", "Energies are from the Fermi level, and states are counted down to −17 eV. A shell may have gaps between its marks, so its centre is a mean and needn't be a level. Weight in a distant band can pull a mark far out, and the centre too.", "Densities of states are of both spins, and are converged to about 5%, except beside narrow peaks and in dips. Those at the Fermi level are averaged over about 0.1 eV, so beside a steep edge they take in its tail.", "The rest of the states lies in shells that aren't named, such as most elements' outer s, or in no orbital, as between the atoms. Most metals' empty p shells aren't projected on, so their neighbours' counts and shares take in part of that weight."], "caution": "The crystal's structure or ground state is in some doubt; see the notes after the results.", "values": {"filled_shells": {"Ti 3d": {"electrons_per_atom": 3.0, "centre_eV": -1.34, "lower_mark_eV": -4.4, "upper_mark_eV": -0.3}, "As 4s": {"electrons_per_atom": 1.5, "centre_eV": -12.16, "lower_mark_eV": -12.7, "upper_mark_eV": -10.2}, "As 4p": {"electrons_per_atom": 3.9, "centre_eV": -4.34, "lower_mark_eV": -5.7, "upper_mark_eV": -2.7}}, "states_at_the_fermi_level_per_eV_per_atom": 0.6, "mean_states_per_eV_per_atom_in_ranges_from_the_fermi_level": {"−1.5 to 0 eV": 1.17, "−0.3 to 0 eV": 0.79, "0 to 0.3 eV": 0.71, "0 to 1.5 eV": 0.91}, "shares_at_the_fermi_level_percent": {"Ti 3d": 92, "As 4p": 2, "the rest": 6}, "states_at_the_fermi_level_per_eV_per_atom_of_its_element": {"Ti 3d": 0.73, "As 4s": 0.003, "As 4p": 0.038}}, "structure": {"origin_choice": 2, "cell": {"a": 10.135, "c": 5.109}, "sites": [["Ti", "8g", 0.0345, 0.5681, 0.2438], ["Ti", "8g", 0.1066, 0.2219, 0.0367], ["Ti", "8g", 0.145, 0.6675, 0.7123], ["As", "8g", 0.0449, 0.2087, 0.5383]], "relaxed_in": "r²SCAN", "starting_structure": "a calculated one from the Materials Project"}, "ground_state": {"method": "r²SCAN", "program": "our DFT code", "energy_above_hull_meV_per_atom": 0, "magnetic_order": "antiferromagnetic"}, "notes_on_the_results": {"notes": ["Within 1.5 eV of the Fermi level the density of states, per eV and atom and averaged over about 0.1 eV, is highest (1.44) at −0.75 eV. It stays above half of that from −1.83 to −0.08 eV, which reaches beyond those 1.5 eV. Within 1.5 eV of the Fermi level it is lowest (0.59) at +0.05 eV.", "The remaining notes are on the crystal's structure and ground state.", "Only some starts reach its moments, and DFT often gives such a metal moments that the real one lacks, so this one's may not be real."]}, "run_times": {"this_property": ["Our DFT code, r²SCAN single point with density of states (32 atoms, 112 k-points, 637-point k-mesh for the density of states, spin-polarised): 12 min on 16 vCPUs (AMD EPYC)."]}}